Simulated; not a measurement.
{"layers_of": "NH3", "formula": "H3N", "series": "Only the coverage changes.", "face": "C49-TiSi₂(021)", "about": "Part of a network of reactions for the thermal atomic layer deposition of TiSi2 on itself. The slab was cut from the crystal at rev-vdW-DF2's lattice (a = 3.537, b = 13.585, c = 3.572 Å), and is 8.6 Å thick, with its lowest 56% of atoms held and Si outermost. In rev-vdW-DF2 it had the lowest surface energy, by only 0.1%, of 34 endings of 9 low-index faces that aren't polar, each in its smallest cell, at chemical potentials midway between those of the film's equilibria with its two neighbouring solids. In rev-vdW-DF2's tests of this slab with Cl, CO and an adatom, a finer k-mesh than the energies' moved an energy of adsorption by up to 0.010 eV (0.7%), a wider cell (where the site was the same) by 0.01 eV (0.8%), and more held layers by 0.04 eV (3.3%), where the percentages are of those energies' mean size. By rev-vdW-DF2's static energies this ending would take up more Si even at the film's Si-poor limit, so a lone fragment here binds to a face that would probably be partly covered. The solid TiSi2 of a cycle's reactions is the usual form, against which this one's static energy is -0.015 eV an atom in rev-vdW-DF2. The film is taken to be this form of the crystal, though it may grow in another, or be amorphous.", "method": "Plane-wave PAW DFT in our DFT code. rev-vdW-DF2 made the structures and vibrations, from starts that learned potentials proposed, and r²SCAN+rVV10, optB88-vdW and RPBE are single points on those structures. optB88-vdW is close kin to rev-vdW-DF2, so their agreement shows little. RPBE has no dispersion, so it binds large fragments too weakly, to the slab and to each other. A star marks what is adsorbed. Energies are electronic, with no zero-point energy unless they say so. PET-MAD ran with D3 dispersion. The slab is Ti30Si60, with its lowest 50 atoms held, in a cell of 1.36 nm² by 25 Å, with a dipole correction. Its k-mesh is 2×2 shifted for structures and 3×3 for energies, which are extrapolated from a Gaussian smearing of 0.2 eV. Each energy had a search for lower electronic states. rev-vdW-DF2's also tested for a magnet, and the other methods have spin only where it found one. Each layer is the lowest that was found with every copy whole and touching the slab, and with no atom of the slab over about 1.8 Å from its site. It has to repeat with the cell, so an order that doesn't fit is missed. Copies may not come within bonding distance, of about 1.25 single bonds, except by metal, Si or B atoms, or as bare P. Nothing here tests a layer against breaking up, or against a compound of the film.", "known_errors": ["Against 9 binding energies of H, O and small molecules on Ru, Rh and Ir, derived from measurements, the mean absolute error was 0.33 eV (29% of the mean size) in rev-vdW-DF2, 0.49 (43%) in r²SCAN+rVV10, 0.33 (29%) in optB88-vdW and 0.29 (25%) in RPBE. In rev-vdW-DF2, all of them were too strong. RPBE's error is mostly that of NH₃ and two alkanes, which it binds too weakly or not at all. In rev-vdW-DF2, 7 differences between them of over 0.2 eV (0.61 on average) were 25% off, and 100% had the right sign. So rev-vdW-DF2 missed our pass mark (0.2 eV and 25%, with differences under 50% off and 85% right in sign). Trends between faces are barely tested. No measured case had a halogen, a precursor or a large ligand, or was on Mo or a compound.", "Against the 7 densest layers seen in vacuum on Ru and Rh, the mean absolute error was 0.10 of a layer (17% of the mean size) in rev-vdW-DF2, 0.14 (23%) in r²SCAN+rVV10, 0.10 (17%) in optB88-vdW and 0.08 (14%) in RPBE. Ours end where one more molecule binds by under 30 kT, partly at assumed temperatures, and Cl's and Br's were 56% and 31% too dense in rev-vdW-DF2, though slow sticking may limit the measured ones. Against 2 measured falls of binding with coverage on Ru, the mean absolute error was 0.18 eV (41% of the mean size) in rev-vdW-DF2, 0.15 (34%) in r²SCAN+rVV10, 0.18 (40%) in optB88-vdW and 0.07 (16%) in RPBE. So rev-vdW-DF2 met our pass mark (20% in the layers, and 0.2 eV and 50% in the falls). No measured case was of a large ligand, or on Mo or a compound.", "For 42 random fragments and faces, a search twice as long from another seed differed by 0.010 eV a copy on average over 216 counts (4% of their mean change with coverage), and 0.24 at worst, where no atom of the slab had moved by over 0.8 Å. Where one had, it was 0.037 eV a copy on average over 69 counts (11% of their mean change with coverage), and 0.23 at worst.", "In 54 random cases with no spin in the narrower cells, VASP's r²SCAN+rVV10 gave the changes in a copy's mean energy with coverage within 0.011 eV of this program's on average (2.4% of their mean size), and 0.05 eV at worst."], "search": "At each count the learned potential PET-MAD began 64 to 96 relaxations, of ordered and random arrangements and of changes to the lowest. Another learned potential also ranked the lowest, with short anneals. DFT relaxed up to 5 of each count, and a lower one may exist.", "reaction": "NH3(g) → NH3*", "how_to_read": "A further copy's energy is the mean for those added since the row before. Structures have z from the clean slab's highest atom, and leave out H. Distances between copies leave out H. Only the last listed copy vibrates, with everything else still, and it needn't be a typical one.", "clean_face_in_rev-vdW-DF2": {"sides_Å": [[11.71, 0.0], [-1.65, 11.59]], "repeats_of_its_smallest_cell": 5, "work_function_eV": 4.95, "highest_atoms_Å": "Si 8.72 1.95 -2.32; Si 6.04 4.27 -2.32; Si 9.74 11.22 -2.32; Si 0.70 8.90 -2.32; Si 3.37 6.58 -2.32; Si 4.95 11.10 -1.83; Si 3.93 1.83 -1.83; Si 7.62 8.78 -1.83; Si 10.29 6.46 -1.83; Si 1.26 4.14 -1.83; Ti 3.24 9.13 -1.30; Ti 0.57 11.44 -1.30; Ti 5.91 6.81 -1.30; Ti 8.58 4.49 -1.31; Ti 11.25 2.17 -1.31; Ti 6.46 2.05 -1.03; Ti 3.79 4.37 -1.03; Ti 7.48 11.32 -1.03; Ti 10.16 9.00 -1.03; Ti 1.12 6.68 -1.03; Si 4.80 0.13 -0.28; Si 2.12 2.45 -0.28; Si 5.81 9.41 -0.28; Si 8.49 7.08 -0.28; Si -0.55 4.76 -0.28; Si 0.87 9.10 0.00; Si 9.91 11.42 0.00; Si 3.55 6.78 0.00; Si 6.22 4.46 0.00; Si 8.89 2.14 0.00"}, "layers": [{"copies": 1, "per_nm²": 0.7, "each_further_copy_eV": {"rev-vdW-DF2": -0.76, "r²SCAN+rVV10": -0.81, "optB88-vdW": -0.75, "RPBE": -0.29, "range": "0.52 eV, 80% of their mean size (0.06 eV without RPBE)", "signs": "agree"}, "in_rev-vdW-DF2": {"copies_by_their_bonds": {"N to 1 Ti": 1}, "bonds_to_the_slab_Å": {"N–Ti": "2.32"}, "mean_bader_charge_e": 0.02, "work_function_eV": 4.44, "largest_move_of_a_slab_atom_Å": 0.21, "the_last_copy's_wavenumbers_cm-1": "117 184 261 280 577 584 1176 1573 1576 3295 3408 3418", "structure_Å": "N 3.57 4.12 1.46"}}, {"copies": 5, "per_nm²": 3.7, "each_further_copy_eV": {"rev-vdW-DF2": -0.47, "r²SCAN+rVV10": -0.52, "optB88-vdW": -0.45, "RPBE": 0.0, "range": "0.52 eV, 144% of their mean size (0.07 eV without RPBE)", "signs": "too near zero to tell"}, "mean_of_all_copies_eV": {"rev-vdW-DF2": -0.53, "r²SCAN+rVV10": -0.58, "optB88-vdW": -0.51, "RPBE": -0.06}, "in_rev-vdW-DF2": {"copies_by_their_bonds": {"N to 1 Ti": 3, "N to 1 Si": 2}, "bonds_to_the_slab_Å": {"N–Si": "1.99 to 2.06", "N–Ti": "2.33 to 2.34"}, "to_the_nearest_other_copy_Å": "3.64 to 5.04", "mean_bader_charge_e": -0.05, "work_function_eV": 2.71, "largest_move_of_a_slab_atom_Å": 0.29, "the_last_copy_is_bonded": "N to 1 Ti", "the_last_copy's_wavenumbers_cm-1": "127 195 248 273 536 569 1122 1532 1569 3260 3383 3397", "structure_Å": "N 0.91 6.55 1.45; N 8.22 7.44 1.41; N 3.65 4.15 1.44; N 0.35 0.35 1.90; N 6.44 1.67 1.43"}}, {"copies": 7, "per_nm²": 5.2, "each_further_copy_eV": {"rev-vdW-DF2": -0.03, "r²SCAN+rVV10": -0.03, "optB88-vdW": -0.02, "RPBE": 0.44, "range": "0.47 eV, 362% of their mean size (0.01 eV without RPBE)", "signs": "too near zero to tell"}, "mean_of_all_copies_eV": {"rev-vdW-DF2": -0.39, "r²SCAN+rVV10": -0.42, "optB88-vdW": -0.37, "RPBE": 0.08}, "in_rev-vdW-DF2": {"copies_by_their_bonds": {"N to 1 Si": 4, "N to 1 Ti": 3}, "bonds_to_the_slab_Å": {"N–Si": "1.98 to 2.20", "N–Ti": "2.33 to 2.35"}, "to_the_nearest_other_copy_Å": "3.49 to 4.13", "mean_bader_charge_e": -0.09, "work_function_eV": 2.33, "largest_move_of_a_slab_atom_Å": 0.49, "the_last_copy_is_bonded": "N to 1 Si", "the_last_copy's_wavenumbers_cm-1": "99 144 172 186 555 596 1091 1531 1562 3156 3304 3384", "structure_Å": "N 0.85 6.46 1.46; N 6.39 1.88 1.44; N 8.69 6.71 1.42; N 2.25 2.41 1.37; N 7.36 11.17 1.42; N 4.46 7.09 2.03; N 1.08 9.95 2.01"}}, {"copies": 8, "per_nm²": 5.9, "each_further_copy_eV": {"rev-vdW-DF2": 0.07, "r²SCAN+rVV10": 0.14, "optB88-vdW": -0.01, "RPBE": 0.73, "range": "0.74 eV, 312% of their mean size (0.15 eV without RPBE)", "signs": "too near zero to tell"}, "mean_of_all_copies_eV": {"rev-vdW-DF2": -0.33, "r²SCAN+rVV10": -0.35, "optB88-vdW": -0.32, "RPBE": 0.17}, "in_rev-vdW-DF2": {"copies_by_their_bonds": {"N to 1 Ti": 6, "N to 1 Si": 2}, "bonds_to_the_slab_Å": {"N–Si": "2.19", "N–Ti": "2.36 to 2.57"}, "to_the_nearest_other_copy_Å": "3.26 to 3.65", "mean_bader_charge_e": -0.07, "work_function_eV": 2.35, "largest_move_of_a_slab_atom_Å": 0.25, "the_last_copy_is_bonded": "N to 1 Ti", "structure_Å": "N 3.44 4.16 1.42; N 8.91 4.79 1.39; N 1.61 9.65 1.99; N 6.16 7.18 1.39; N 0.29 0.64 2.00; N 0.76 6.54 1.47; N 7.40 10.95 1.47; N 6.30 1.67 1.42"}}], "denser_layers": "With 9 copies PET-MAD's relaxations left no such layer: a copy rose out of contact with the slab (32 starts). DFT didn't try that count. So the last row is where the search ended, and a real layer may saturate before or after it.", "lower_structures": ["In rev-vdW-DF2, with 7 in the cell, a start in which a copy rose out of contact with the slab ended 0.51 eV a cell lower, so that layer is at best metastable."], "whether_the_methods_agree_on_further_copies": {"margin_eV": 0.05, "on_each_member's_sign": {"agree": 1, "disagree": 0, "too_close_to_tell": 3}, "on_each_pair's_order": {"agree": 5, "disagree": 0, "too_close_to_tell": 1}}, "run_times": ["a search for a fragment's layers with the learned potential PET-MAD (130 atoms): 1,515 s on 16 vCPUs (AMD EPYC).", "anneals by molecular dynamics, and relaxations with a learned potential, and not DFT, 4 runs (94 to 122 atoms): 125 to 193 s each on one shared H100.", "relaxations with a learned potential, and not DFT, 4 runs (94 to 122 atoms): 1 to 3 s each on one shared H100.", "rev-vdW-DF2 relaxation of a slab in our DFT code, 19 runs (90 to 122 atoms): 47 to 403 s each on 16 vCPUs (AMD EPYC, Intel Xeon).", "rev-vdW-DF2 single point on a slab in our DFT code, with a search for lower electronic states, 6 runs (90 to 122 atoms): 31 to 965 s each on 16 vCPUs (AMD EPYC, Intel Xeon).", "r²SCAN+rVV10 single point on a slab in our DFT code, with a search for lower electronic states, 5 runs (90 to 122 atoms): 119 to 230 s each on 16 vCPUs (AMD EPYC, Intel Xeon).", "optB88-vdW single point on a slab in our DFT code, with a search for lower electronic states, 5 runs (90 to 122 atoms): 33 to 77 s each on 16 vCPUs (AMD EPYC).", "RPBE single point on a slab in our DFT code, with a search for lower electronic states, 5 runs (90 to 122 atoms): 43 to 49 s each on 16 vCPUs (AMD EPYC, Intel Xeon).", "rev-vdW-DF2 force constants of an adsorbate by finite differences in our DFT code, 4 runs (94 to 122 atoms): 335 to 521 s each on 16 vCPUs (AMD EPYC)."]}